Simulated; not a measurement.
{"formula": "Re2O7", "space_group": "P2_12_12_1", "property": "orbital make-up of the electronic states", "method": {"name": "r²SCAN+rVV10, with Löwdin's projections of the states", "program": "our DFT code", "known_error": "In our tests on 61 crystals, our DFT code and VASP agreed within 0.05 eV on a centre and 1 point on a share nine times in ten, but another choice of orbitals often changes a share by 10 to 60% of itself, and typically moves a centre by 0.1 eV, or by 0.3 for an early metal's d and 0.7 for a metal's p."}, "notes": ["Our DFT code projects the states on free atoms' orbitals, made orthogonal by Löwdin's method, and our own script averages over energy, so counts and shares are approximate.", "A shell's centre is the mean energy of the middle 80% of its filled states, over all its element's atoms, and its marks are the means around their 10% and 90% points. Its count includes its share of the bonds, so a formally empty shell has one too.", "What a shell has below the lowest energy that is counted, as in the 2s bands of N, O and F, is left out, so its count can be short.", "Energies are from the valence-band top, and states are counted down to −12 eV. A shell may have gaps between its marks, so its centre is a mean and needn't be a level. Weight in a distant band can pull a mark far out, and the centre too.", "The shares of the highest filled and the lowest empty state are means over any states that are degenerate with them. Those within 0.3 eV can differ, since a flatter band nearby can outweigh that state.", "The rest of the states lies in shells that aren't named, such as most elements' outer s, or in no orbital, as between the atoms. Most metals' empty p shells aren't projected on, so their neighbours' counts and shares take in part of that weight.", "These states are calculated without spin–orbit coupling, which would split Re 5d.", "The remaining notes are on the crystal's structure and ground state.", "The gap in r²SCAN+rVV10 is typically 20 to 30% too narrow, by our tests.", "With spin–orbit coupling a gap in r²SCAN+rVV10 is usually too narrow, so it needn't be nearer the real one than the gap without."], "caution": "The crystal's structure or ground state is in some doubt; see the notes after the results.", "values": {"filled_shells": {"Re 5d": {"electrons_per_atom": 3.8, "centre_eV": -4.41, "lower_mark_eV": -6.0, "upper_mark_eV": -2.9}, "O 2p": {"electrons_per_atom": 4.6, "centre_eV": -2.26, "lower_mark_eV": -5.3, "upper_mark_eV": -0.3}}, "shares_within_0.3_eV_of_the_valence_band_top_percent": {"O 2p": 98, "Re 5d": 1, "the rest": 1}, "shares_within_0.3_eV_of_the_conduction_band_bottom_percent": {"Re 5d": 55, "O 2p": 40, "the rest": 5}, "shares_of_the_highest_filled_state_percent": {"O 2p": 99, "the rest": 1}, "shares_of_the_lowest_empty_state_percent": {"Re 5d": 54, "O 2p": 42, "the rest": 4}}, "structure": {"cell": {"a": 5.391, "b": 12.309, "c": 15.021}, "sites": [["Re", "4a", 0.0758, 0.2341, 0.1339], ["Re", "4a", 0.0767, 0.4805, 0.8735], ["Re", "4a", 0.1671, 0.0282, 0.8564], ["Re", "4a", 0.1775, 0.7771, 0.1353], ["O", "4a", 0.018, 0.2563, 0.272], ["O", "4a", 0.0229, 0.5072, 0.738], ["O", "4a", 0.0259, 0.2133, 0.0242], ["O", "4a", 0.0173, 0.4479, 0.9809], ["O", "4a", 0.0471, 0.7296, 0.0404], ["O", "4a", 0.0315, 0.9854, 0.9518], ["O", "4a", 0.0597, 0.294, 0.6551], ["O", "4a", 0.0715, 0.0451, 0.3401], ["O", "4a", 0.2295, 0.0844, 0.6266], ["O", "4a", 0.2349, 0.8341, 0.3611], ["O", "4a", 0.2364, 0.409, 0.3825], ["O", "4a", 0.2124, 0.6214, 0.3415], ["O", "4a", 0.214, 0.8702, 0.6602], ["O", "4a", 0.2612, 0.3457, 0.1339]], "relaxed_in": "r²SCAN+rVV10", "starting_structure": "a measured one from the Crystallography Open Database"}, "ground_state": {"method": "r²SCAN+rVV10", "program": "our DFT code", "energy_above_hull_meV_per_atom": 0, "magnetic_order": "none"}, "notes_on_the_results": {"notes": ["The remaining notes are on the crystal's structure and ground state.", "The ground state's band edges weren't searched for again with spin–orbit coupling, so its gap with that may be too wide."]}, "run_times": {"this_property": ["Our DFT code, r²SCAN+rVV10 single point with density of states (72 atoms, 45 k-points, 220-point k-mesh for the density of states): 21 min on 16 vCPUs (Intel Xeon)."]}}